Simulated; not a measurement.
{"formula": "ScAg8Al4", "space_group": "I4/mmm", "property": "orbital make-up of the electronic states", "method": {"name": "r²SCAN, with Löwdin's projections of the states", "program": "our DFT code", "known_error": "In our tests on 61 crystals, our DFT code and VASP agreed within 0.05 eV on a centre and 1 point on a share nine times in ten, but another choice of orbitals often changes a share by 10 to 60% of itself, and typically moves a centre by 0.1 eV, or by 0.3 for an early metal's d and 0.7 for a metal's p."}, "notes": ["Our DFT code projects the states on free atoms' orbitals, made orthogonal by Löwdin's method, and our own script averages over energy, so counts and shares are approximate.", "A shell's centre is the mean energy of the middle 80% of its filled states, over all its element's atoms, and its marks are the means around their 10% and 90% points. Its count includes its share of the bonds, so a formally empty shell has one too.", "Energies are from the Fermi level, and states are counted down to −12 eV, or −17 for Sc 3d and Al 3p. A shell may have gaps between its marks, so its centre is a mean and needn't be a level. Weight in a distant band can pull a mark far out, and the centre too.", "Densities of states are of both spins, and are converged to about 5%, except beside narrow peaks and in dips. Those at the Fermi level are averaged over about 0.1 eV, so beside a steep edge they take in its tail.", "The rest of the states lies in shells that aren't named, such as most elements' outer s, or in no orbital, as between the atoms. Most metals' empty p shells aren't projected on, so their neighbours' counts and shares take in part of that weight.", "The d shell of Sc is wide enough to take in part of the neighbours' states, so its weight in the filled states and at the Fermi level can be too high."], "structure": {"cell": {"a": 9.147, "c": 5.344}, "sites": [["Sc", "2a", 0, 0, 0], ["Ag", "8i", 0.3403, 0, 0], ["Ag", "8j", 0.2842, 0.5, 0], ["Al", "8f", 0.25, 0.25, 0.25]], "relaxed_in": "r²SCAN", "starting_structure": "a calculated one from the Alexandria database"}, "values": {"filled_shells": {"Sc 3d": {"electrons_per_atom": 1.8, "centre_eV": -1.58, "lower_mark_eV": -5.6, "upper_mark_eV": -0.1}, "Ag 4d": {"electrons_per_atom": 9.8, "centre_eV": -5.41, "lower_mark_eV": -6.6, "upper_mark_eV": -4.1}, "Al 3p": {"electrons_per_atom": 2.8, "centre_eV": -3.59, "lower_mark_eV": -7.3, "upper_mark_eV": -0.6}}, "states_at_the_fermi_level_per_eV_per_atom": 0.37, "mean_states_per_eV_per_atom_in_ranges_from_the_fermi_level": {"−1.5 to 0 eV": 0.35, "−0.3 to 0 eV": 0.34, "0 to 0.3 eV": 0.36, "0 to 1.5 eV": 0.4}, "shares_at_the_fermi_level_percent": {"Sc 3d": 30, "Al 3p": 29, "Ag 4d": 9, "the rest": 32}, "states_at_the_fermi_level_per_eV_per_atom_of_its_element": {"Sc 3d": 1.44, "Ag 4d": 0.055, "Al 3p": 0.35}}, "ground_state": {"method": "r²SCAN", "program": "our DFT code", "energy_above_hull_meV_per_atom": 27, "magnetic_order": "none"}, "notes_on_the_results": {"notes": ["Within 1.5 eV of the Fermi level the density of states, per eV and atom and averaged over about 0.1 eV, is highest (0.61) at +1.40 eV. Within 1.5 eV of the Fermi level it is lowest (0.20) at +0.75 eV."]}, "run_times": {"this_property": ["Our DFT code, r²SCAN single point with density of states (13 atoms, 8×8×8 k-mesh, 14×14×14 k-mesh for the density of states): 32 s on 16 vCPUs (AMD EPYC)."]}}